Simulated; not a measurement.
{"material": "amorphous SiO₂/largely crystalline HfO₂ with an oxide layer of 50% Be and 50% Ge", "family": "dipole layers between amorphous silica and largely crystalline hafnia", "design": {"dopant": "Be", "codopant": "Ge", "share": 50}, "added_cations_1e14_per_cm2": {"Be": 3.63, "Ge": 3.63}, "method": "Learned potentials made this structure. NEP89 quenched the two films, and PET-MAD relaxed them, and then, with every mass set to 25 u, melted the middle of the stack at 5000 K, held it at 3200 K for 4.5 ps, cooled it to 1400 K in 9 ps and then to 100 K, and relaxed it. r²SCAN at 500 eV (PAW, Γ point, dipole correction) then relaxed it for up to 12 steps, towards 0.12 eV/Å. Atoms tagged 0 stayed where the potentials put them, and those tagged 2 moved as one body. The undoped stacks' and crystalline oxides' values were calculated beforehand in the DFT code, with the same PAW files. A threshold shift is the vacuum step of a blank, which is the same stack with a layer of HfO₂, less this stack's.", "check_against_measurements": "This method missed its check: for six elements, differences between mean shifts were 0.32 V off, where 0.25 was allowed and predicting no change gives 0.44. That supports a large change's direction, and not its size. The other quantities are unchecked. No measured shift was compared for Be. No measured shift was compared for Ge.", "limits": "There is no silicon channel, gate metal or fixed charge, and the layer was put at the interface by hand. The potentials have no explicit long-range electrostatics. PET-MAD's energies favour large dipoles more than r²SCAN's do, so it probably exaggerates differences between layers. The slab's free faces can set its gap. The melt's height is fixed by an assumed volume for each oxide, which the added thickness mostly repeats.", "note": "This is one small glass. Its step scatters from glass to glass by 0.6 to 1.2 V, depending on the layer, so only the mean of many is a prediction. A state's shares are as the DFT code divides it among the atoms, and another division would give other shares.", "zero_of_the_shifts": "The blank only adds HfO₂ to HfO₂, which should shift nothing, yet its vacuum step lies 0.26 ± 0.05 V from that of the stack with no layer, for an unknown cause. So the zero of these shifts is unsure by about that much, and those from the blank were mostly more negative than the measured ones.", "threshold_shift_of_all_cells_V": {"mean": 0.158, "standard_error": 0.072, "cells": 126, "mean_from_the_stack_with_no_layer": 0.423}, "r2SCAN": {"vacuum_step_hafnia_less_silica_eV": -1.304, "slab_gap_eV": 4.344, "highest_filled_state_shares": {"O": 0.95, "Si": 0.0, "Hf": 0.05, "Ge": 0.0, "Be": 0.0}, "lowest_empty_state_shares": {"O": 0.51, "Si": 0.01, "Hf": 0.36, "Ge": 0.11, "Be": 0.01}, "threshold_shift_V": -0.356, "largest_force_left_eV_per_angstrom": 0.091, "dopants": {"Be": {"effective_coordination_number": 3.4, "oxygen_bond_angstrom": 1.589, "share_of_its_oxygens_on_Si": 0.17, "share_of_its_oxygens_on_Hf": 0.67}, "Ge": {"effective_coordination_number": 4.1, "oxygen_bond_angstrom": 1.771, "share_of_its_oxygens_on_Si": 0.25, "share_of_its_oxygens_on_Hf": 0.56}}, "Si_O_Si_bridges": 45, "oxygens_on_one_Si": 6, "O_O_bonds": 0}, "structure_from_the_learned_potentials": {"cell_angstrom": [10.5, 10.5, 28.0], "elements": "O O O O O O Si O O O O Si O Si O O O O O O Si Si O O O Si O O Si Si O O Si O O O Si Si O O O Si O Si O Si O O O O O Si Si Si O O Si Si O Si O Si O Si O O O Si O O O Si O Hf Hf O O Hf O Hf Hf O O Hf O O Hf O O O O O Hf Hf Hf O O O O O O Hf O Hf O O O Hf O Hf O Hf Hf Hf O O Hf O O O O O O Hf O O O O O O O O Hf O O O Hf Hf O O Hf Hf O O O O O O O Ge O O O Be O Ge O Be Ge Be Ge Be O O", "tags": "01110010100100101010101110010100001011001011010001100111001001001101110112221122112222222111111122212222122211122111112121111222112112212122211111111111111111111111", "positions_angstrom": [[5.513, 0.102, 5.399], [9.752, 0.987, 9.927], [0.087, 6.113, 11.98], [6.278, 6.946, 10.045], [1.048, 9.253, 6.162], [4.401, 6.578, 8.287], [4.313, 3.344, 9.513], [0.268, 1.223, 5.358], [5.712, 0.599, 12.487], [9.171, 1.807, 7.344], [7.974, 6.078, 5.23], [4.362, 0.384, 13.327], [6.774, 4.021, 6.208], [9.333, 6.546, 7.971], [8.152, 0.369, 11.854], [2.059, 8.61, 8.476], [9.568, 8.483, 11.757], [5.366, 3.629, 8.29], [9.4, 6.738, 9.613], [2.837, 3.448, 8.849], [5.144, 7.668, 9.185], [8.251, 4.642, 6.008], [4.551, 4.41, 10.727], [7.985, 6.445, 11.889], [4.645, 4.004, 13.422], [6.03, 10.327, 8.413], [4.247, 4.987, 6.245], [6.406, 0.063, 9.955], [10.263, 1.562, 8.496], [2.547, 8.788, 9.982], [8.074, 7.434, 7.417], [4.642, 2.486, 5.991], [9.298, 1.867, 5.724], [9.106, 3.44, 5.286], [0.199, 0.315, 12.395], [2.879, 0.58, 5.898], [6.711, 10.268, 11.527], [1.589, 6.134, 11.377], [4.71, 0.629, 7.872], [7.489, 8.835, 5.303], [3.101, 0.72, 12.407], [4.408, 0.924, 6.282], [1.808, 7.682, 10.909], [2.848, 1.225, 10.912], [7.22, 0.104, 7.359], [4.333, 5.055, 12.21], [5.75, 8.758, 8.176], [9.016, 5.047, 7.397], [2.831, 7.26, 6.342], [1.727, 2.417, 10.909], [2.313, 10.361, 10.225], [1.318, 0.357, 6.278], [1.547, 7.996, 7.069], [1.497, 3.542, 9.725], [2.802, 5.62, 12.325], [1.45, 5.088, 10.151], [7.268, 7.373, 5.983], [4.265, 6.544, 6.665], [6.572, 8.704, 11.939], [5.257, 3.793, 6.677], [1.049, 0.831, 7.815], [6.535, 7.103, 11.636], [5.643, 7.14, 6.023], [7.098, 10.354, 5.747], [4.21, 1.876, 10.262], [4.124, 8.449, 10.173], [0.276, 7.023, 7.351], [9.551, 1.119, 11.554], [5.372, 6.296, 12.414], [0.225, 3.095, 8.875], [8.124, 0.929, 5.086], [9.393, 6.942, 11.254], [2.199, 10.027, 19.251], [0.433, 1.86, 22.484], [0.434, 7.114, 22.482], [5.686, 3.013, 22.905], [9.398, 7.061, 19.071], [5.78, 3.686, 17.536], [9.187, 8.264, 22.906], [9.184, 9.7, 21.378], [0.382, 0.268, 18.502], [9.18, 9.818, 19.258], [2.178, 8.262, 22.908], [7.433, 7.116, 22.487], [7.433, 0.61, 20.897], [3.932, 0.61, 20.895], [2.183, 4.449, 21.385], [5.684, 8.264, 22.914], [9.184, 5.822, 22.855], [7.217, 2.187, 17.934], [2.77, 2.946, 15.635], [2.143, 7.031, 18.842], [5.018, 8.965, 15.817], [1.574, 8.397, 15.95], [7.467, 0.088, 18.153], [6.421, 7.71, 15.18], [7.437, 3.336, 21.09], [3.933, 5.862, 20.9], [0.436, 5.853, 20.902], [7.937, 8.291, 17.721], [0.435, 3.327, 21.093], [3.933, 7.112, 22.486], [5.68, 0.572, 22.852], [2.182, 9.697, 21.377], [5.646, 10.192, 19.104], [0.433, 8.577, 21.084], [2.186, 5.82, 22.856], [5.685, 4.453, 21.381], [3.95, 4.92, 17.355], [3.859, 0.568, 18.768], [0.144, 4.557, 17.079], [5.683, 9.701, 21.382], [9.187, 4.451, 21.384], [7.408, 6.33, 18.804], [5.663, 7.324, 18.562], [6.708, 10.054, 16.366], [2.516, 3.499, 17.612], [4.111, 0.205, 16.778], [2.181, 3.009, 22.913], [9.169, 4.568, 19.271], [3.934, 3.335, 21.096], [1.68, 10.444, 15.429], [1.968, 4.442, 19.26], [4.01, 6.326, 18.802], [1.448, 6.368, 15.854], [9.182, 0.57, 22.85], [3.934, 8.584, 21.097], [0.433, 0.603, 20.899], [0.279, 8.794, 17.464], [3.445, 8.052, 16.561], [7.432, 5.863, 20.902], [9.195, 0.282, 16.947], [8.104, 8.427, 15.731], [9.184, 3.012, 22.91], [5.682, 5.822, 22.855], [4.314, 9.462, 14.062], [7.434, 1.866, 22.48], [0.523, 5.95, 18.843], [7.432, 8.584, 21.096], [2.182, 0.567, 22.849], [3.932, 1.862, 22.481], [9.002, 3.322, 17.731], [1.998, 1.489, 17.607], [5.722, 4.842, 19.275], [0.881, 8.33, 14.026], [9.098, 9.826, 14.487], [10.284, 4.428, 14.227], [9.468, 2.604, 12.225], [9.103, 2.196, 15.236], [10.267, 9.307, 13.165], [4.195, 1.474, 14.523], [10.116, 2.078, 18.648], [7.464, 4.885, 17.339], [6.094, 3.927, 14.211], [4.199, 2.541, 18.341], [9.012, 3.261, 13.813], [7.464, 3.962, 13.668], [9.194, 0.667, 15.458], [2.856, 1.115, 15.846], [9.425, 8.441, 18.35], [10.468, 5.566, 15.506], [4.162, 3.097, 14.742], [5.511, 3.476, 15.582], [9.224, 6.781, 15.613]]}, "structure_after_r2SCAN": {"cell_angstrom": [10.5, 10.5, 28.0], "elements": "O O O O O O Si O O O O Si O Si O O O O O O Si Si O O O Si O O Si Si O O Si O O O Si Si O O O Si O Si O Si O O O O O Si Si Si O O Si Si O Si O Si O Si O O O Si O O O Si O Hf Hf O O Hf O Hf Hf O O Hf O O Hf O O O O O Hf Hf Hf O O O O O O Hf O Hf O O O Hf O Hf O Hf Hf Hf O O Hf O O O O O O Hf O O O O O O O O Hf O O O Hf Hf O O Hf Hf O O O O O O O Ge O O O Be O Ge O Be Ge Be Ge Be O O", "tags": "01110010100100101010101110010100001011001011010001100111001001001101110112221122112222222111111122212222122211122111112121111222112112212122211111111111111111111111", "positions_angstrom": [[5.513, 0.102, 5.399], [9.748, 0.94, 9.889], [0.096, 6.118, 11.974], [6.291, 6.945, 10.028], [1.048, 9.253, 6.162], [4.401, 6.578, 8.287], [4.314, 3.353, 9.506], [0.268, 1.223, 5.358], [5.744, 0.583, 12.431], [9.171, 1.807, 7.344], [7.974, 6.078, 5.23], [4.401, 0.338, 13.26], [6.774, 4.021, 6.208], [9.333, 6.546, 7.971], [8.189, 0.351, 11.848], [2.059, 8.61, 8.476], [9.565, 8.472, 11.701], [5.366, 3.629, 8.29], [9.407, 6.714, 9.602], [2.837, 3.448, 8.849], [5.149, 7.667, 9.18], [8.251, 4.642, 6.008], [4.546, 4.445, 10.691], [7.998, 6.422, 11.869], [4.666, 3.977, 13.341], [6.03, 10.327, 8.413], [4.247, 4.987, 6.245], [6.439, 0.06, 9.941], [10.263, 1.562, 8.496], [2.556, 8.79, 9.975], [8.074, 7.434, 7.417], [4.642, 2.486, 5.991], [9.298, 1.867, 5.724], [9.106, 3.44, 5.286], [0.246, 0.296, 12.319], [2.879, 0.58, 5.898], [6.757, 10.252, 11.5], [1.597, 6.145, 11.373], [4.71, 0.629, 7.872], [7.489, 8.835, 5.303], [3.124, 0.702, 12.382], [4.408, 0.924, 6.282], [1.806, 7.692, 10.9], [2.864, 1.227, 10.896], [7.22, 0.104, 7.359], [4.339, 5.07, 12.178], [5.75, 8.758, 8.176], [9.016, 5.047, 7.397], [2.831, 7.26, 6.342], [1.741, 2.415, 10.91], [2.337, 10.367, 10.199], [1.318, 0.357, 6.278], [1.547, 7.996, 7.069], [1.5, 3.541, 9.73], [2.814, 5.638, 12.317], [1.459, 5.087, 10.157], [7.268, 7.373, 5.983], [4.265, 6.544, 6.665], [6.616, 8.691, 11.919], [5.257, 3.793, 6.677], [1.049, 0.831, 7.815], [6.555, 7.093, 11.617], [5.643, 7.14, 6.023], [7.098, 10.354, 5.747], [4.225, 1.89, 10.259], [4.131, 8.442, 10.175], [0.276, 7.023, 7.351], [9.578, 1.094, 11.505], [5.382, 6.302, 12.393], [0.222, 3.089, 8.893], [8.124, 0.929, 5.086], [9.4, 6.924, 11.232], [2.238, 9.976, 19.081], [0.473, 1.795, 22.312], [0.474, 7.05, 22.31], [5.726, 2.948, 22.734], [9.448, 7.001, 18.915], [5.842, 3.613, 17.397], [9.227, 8.2, 22.735], [9.224, 9.635, 21.206], [0.424, 0.222, 18.347], [9.231, 9.748, 19.098], [2.218, 8.198, 22.736], [7.473, 7.052, 22.315], [7.473, 0.546, 20.726], [3.973, 0.546, 20.724], [2.224, 4.384, 21.213], [5.724, 8.2, 22.743], [9.224, 5.758, 22.684], [7.263, 2.125, 17.798], [2.798, 2.889, 15.473], [2.185, 6.962, 18.677], [5.077, 8.879, 15.705], [1.641, 8.333, 15.818], [7.513, 0.025, 18.017], [6.479, 7.634, 15.045], [7.477, 3.272, 20.919], [3.973, 5.797, 20.728], [0.476, 5.789, 20.731], [7.991, 8.228, 17.572], [0.475, 3.263, 20.921], [3.973, 7.048, 22.315], [5.72, 0.508, 22.68], [2.222, 9.633, 21.205], [5.685, 10.128, 18.945], [0.473, 8.513, 20.912], [2.226, 5.756, 22.685], [5.725, 4.389, 21.209], [4.008, 4.854, 17.184], [3.904, 0.516, 18.614], [0.182, 4.502, 16.915], [5.723, 9.636, 21.211], [9.227, 4.386, 21.212], [7.468, 6.258, 18.639], [5.716, 7.252, 18.394], [6.76, 9.985, 16.227], [2.572, 3.457, 17.441], [4.143, 0.109, 16.643], [2.221, 2.945, 22.742], [9.199, 4.5, 19.1], [3.974, 3.271, 20.924], [1.713, 10.385, 15.307], [2.015, 4.382, 19.09], [4.06, 6.257, 18.632], [1.508, 6.308, 15.692], [9.222, 0.505, 22.679], [3.974, 8.52, 20.926], [0.473, 0.539, 20.727], [0.307, 8.734, 17.291], [3.505, 7.954, 16.43], [7.472, 5.798, 20.731], [9.237, 0.27, 16.824], [8.155, 8.367, 15.593], [9.224, 2.948, 22.738], [5.722, 5.758, 22.683], [4.355, 9.398, 13.963], [7.474, 1.802, 22.308], [0.565, 5.89, 18.678], [7.473, 8.52, 20.924], [2.222, 0.503, 22.677], [3.972, 1.798, 22.309], [9.052, 3.246, 17.556], [2.055, 1.44, 17.454], [5.763, 4.781, 19.113], [0.941, 8.284, 13.893], [9.152, 9.804, 14.389], [10.343, 4.381, 14.075], [9.499, 2.589, 12.126], [9.139, 2.174, 15.126], [10.317, 9.285, 13.08], [4.275, 1.414, 14.461], [10.203, 2.049, 18.489], [7.512, 4.815, 17.175], [6.126, 3.886, 14.098], [4.249, 2.48, 18.184], [9.041, 3.24, 13.706], [7.501, 3.961, 13.573], [9.235, 0.641, 15.338], [2.892, 1.056, 15.728], [9.476, 8.381, 18.193], [10.524, 5.515, 15.357], [4.211, 3.037, 14.63], [5.567, 3.397, 15.455], [9.282, 6.728, 15.467]]}, "run_times": ["melt and quench of 2 cells with the learned potential PET-MAD, 64 runs (164 atoms): 3,076 to 6,267 s each on 4 vCPUs (AMD EPYC).", "r²SCAN relaxation, 128 runs (164 atoms): 103 to 547 s each on 16 vCPUs (AMD EPYC, Intel Xeon).", "HSE06 single point, 4 runs (164 atoms): 415 to 1,285 s each on 16 vCPUs (AMD EPYC, Intel Xeon)."]}